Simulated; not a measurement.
{"formula": "Bi3InSe6", "space_group": "R3m", "property": "band gap", "method": {"name": "HSE06, without phonons or spin–orbit coupling, but for the values that name the coupling", "program": "dft", "known_error": "In our tests on 56 compounds of Tl, Pb or Bi, HSE06 without spin–orbit coupling missed the measured gap by 0.5 eV on average, and was usually too wide."}, "notes": ["The change that spin–orbit coupling makes to the gap is from HSE06 made self-consistent with it.", "The gap with the coupling is the one to compare with measurement.", "In our tests on 16 gaps under 4 eV, HSE06 with the coupling was 0.2 eV narrower than measured on average, and it can be 1 eV narrower in an ionic crystal.", "Coordinates of k are in the reciprocal axes of the conventional cell.", "The remaining notes are on the crystal's structure and ground state.", "The ground state's two gaps alone don't show whether spin–orbit coupling has inverted the bands."], "caution": "Some of these results are doubtful; see the notes after them.", "values": {"band_gap_eV": 0.98, "gap_type": "direct", "valence_top_at": "zone-boundary point k = (0, 0, 1.5)", "conduction_bottom_at": "zone-boundary point k = (0, 0, 1.5)", "least_direct_gap_eV": 0.98, "band_gap_with_spin_orbit_eV": 0.31, "least_direct_gap_with_spin_orbit_eV": 0.31}, "measured": ["Measured on Bi1.5In0.5Se3 (alloy, R-3m): band gap 0.6 eV (film, optical)."], "structure": {"cell": {"a": 4.095, "c": 58.088}, "sites": [["Bi", "3a", 0, 0, 0], ["Bi", "3a", 0, 0, 0.1029], ["Bi", "3a", 0, 0, 0.5035], ["In", "3a", 0, 0, 0.6023], ["Se", "3a", 0, 0, 0.1973], ["Se", "3a", 0, 0, 0.2994], ["Se", "3a", 0, 0, 0.409], ["Se", "3a", 0, 0, 0.6937], ["Se", "3a", 0, 0, 0.803], ["Se", "3a", 0, 0, 0.9137]], "relaxed_in": "r²SCAN+rVV10", "starting_structure": "a calculated one from the Materials Project"}, "ground_state": {"method": "r²SCAN+rVV10", "program": "dft", "energy_above_hull_meV_per_atom": 4, "band_gap_eV": 0.78, "band_gap_with_spin_orbit_eV": 0.19, "magnetic_order": "none"}, "notes_on_the_results": {"notes": ["In so narrow a gap the coupling may have inverted the bands, which this calculation doesn't check."]}, "run_times": {"this_property": ["HSE06 single point with band energies, 2 runs (10 atoms, bands at 4 k-points): 61 s (49 k-points) and 81 s (64 k-points) on 16 vCPUs (AMD EPYC).", "HSE06+SOC single point with band energies, 5 runs (10 atoms, 49 k-points): from 3.0 min (bands at 2 k-points) to 22 min (bands at 14 k-points) on 32 vCPUs, summing to 62 min.", "Together these used 34 vCPU-hours."]}}